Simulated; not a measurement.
{"material": "amorphous Ge₂₀Si₁₆Sb₇Se₅₇", "nominal_atomic_percent": {"Ge": 20.0, "Sb": 7.0, "Se": 57.0, "Si": 16.0}, "how_its_cells_were_made": "A learned potential (a NEP) cooled 6 melts of about 100 atoms (starting temperature 1200 K) at 0.7 K/ps, under 0.3 GPa, and another, PET-MAD, annealed them. VASP, in r²SCAN+rVV10 without spin, then relaxed each glass's atoms and volume at 0 K. The melts were cooled under a load, which was chosen to bring six trial glasses near their measured densities. So fast a quench leaves more disorder than a real glass has, and the composition may really crystallise or unmix.", "cell": "Number 3 of 6. One cell's values scatter about the glass's.", "atoms_in_the_cell": {"Ge": 20, "Sb": 6, "Se": 56, "Si": 16}, "structure": {"method": "A learned potential's quench, last relaxed in r²SCAN+rVV10 by our DFT code.", "cubic_cell_side_angstrom": 14.184, "positions_angstrom": {"Ge": [[7.91, 1.93, 2.73], [3.14, 6.01, 8.17], [6.71, 1.36, 13.18], [11.33, 11.1, 13.01], [12.42, 4.74, 12.15], [13.17, 11.06, 0.58], [3.45, 12.08, 9.57], [12.55, 13.1, 11.93], [9.23, 5.11, 0.42], [5.57, 8.6, 1.73], [6.04, 12.65, 6.94], [1.65, 11.72, 11.48], [8.86, 3.47, 11.34], [11.81, 1.16, 11.17], [7.67, 3.11, 6.33], [10.83, 3.19, 5.32], [0.81, 12.83, 0.87], [5.9, 5.45, 10.49], [7.4, 8.41, 12.72], [2.26, 4.76, 11.55]], "Sb": [[6.07, 0.64, 8.56], [3.72, 11.4, 6.98], [8.83, 7.43, 6.42], [9.97, 1.68, 13.02], [13.74, 13.58, 3.73], [5.35, 2.94, 2.87]], "Se": [[13.7, 7.99, 4.6], [13.58, 2.77, 11.33], [9.0, 10.6, 11.02], [7.02, 13.72, 4.98], [3.01, 11.78, 0.22], [5.18, 2.8, 5.61], [3.05, 13.76, 6.08], [11.26, 3.57, 0.04], [6.43, 6.63, 0.29], [8.67, 7.64, 8.99], [8.22, 10.7, 3.07], [7.6, 13.72, 10.35], [13.23, 12.81, 6.18], [4.27, 0.96, 13.3], [8.67, 3.92, 4.16], [7.7, 11.05, 7.6], [6.48, 13.44, 1.28], [0.31, 2.54, 1.07], [1.27, 11.51, 3.78], [1.45, 5.34, 2.84], [10.01, 14.13, 7.86], [3.88, 8.2, 8.72], [0.35, 14.01, 12.93], [9.59, 12.44, 0.04], [3.22, 8.02, 0.97], [0.54, 9.41, 7.84], [9.03, 5.67, 12.18], [4.27, 4.17, 9.05], [12.82, 2.01, 7.65], [11.01, 0.89, 4.37], [3.8, 0.28, 9.65], [3.96, 6.68, 11.75], [3.58, 4.17, 0.04], [12.08, 8.61, 10.59], [10.59, 7.62, 3.07], [12.21, 4.41, 3.48], [5.29, 10.81, 10.6], [3.12, 5.99, 5.81], [0.7, 1.88, 4.74], [11.06, 6.16, 6.6], [11.13, 10.45, 7.78], [11.96, 11.11, 2.79], [6.29, 10.34, 14.02], [6.47, 3.02, 11.19], [13.74, 12.18, 9.89], [1.41, 9.15, 11.57], [9.82, 3.65, 9.14], [6.87, 5.54, 7.06], [3.26, 0.43, 2.64], [0.5, 5.8, 13.23], [13.67, 8.66, 0.9], [5.72, 5.6, 3.36], [9.39, 8.68, 0.07], [4.67, 11.13, 3.64], [7.34, 3.32, 0.63], [1.03, 6.11, 9.37]], "Si": [[11.0, 1.67, 8.99], [4.21, 13.62, 0.78], [3.09, 12.8, 4.02], [1.4, 4.51, 0.72], [5.18, 5.09, 5.46], [8.41, 10.62, 0.74], [10.16, 9.3, 9.5], [11.95, 6.56, 4.51], [12.54, 8.92, 2.81], [12.98, 10.13, 9.12], [11.78, 0.33, 6.45], [4.22, 6.4, 14.01], [6.59, 12.28, 3.27], [7.28, 11.52, 9.77], [1.71, 8.38, 9.52], [0.23, 3.42, 3.2]]}}, "density": {"method": "The volume that VASP's r²SCAN+rVV10 gave after the learned potential's quench.", "known_error": "It was about 4% under the measured density in 32 chalcogenide glasses and films.", "g_per_cm3": 4.11}, "thermal_conductivity": {"method": "Calculated by the harmonic theory of Allen and Feldman, in r²SCAN+rVV10 without spin, by our plane-wave PAW DFT code. That relaxed the cell's atoms again at its volume, to 0.003 eV/Å, and found its force constants by perturbation theory, at 300 eV and Γ. They were interpolated to 4×4×4 wavevectors, with the long-ranged forces of the Born charges. A mode's diffusivity sums its couplings to the others by the heat flux, and we gave that sum's delta function a Gaussian's standard deviation of 0.46 meV, which is four spacings of the lower half of the modes. The modes have Bose–Einstein statistics, and the structure is frozen at every temperature. Anharmonicity, the long free paths of sound waves, any electrons' heat and a film's interfaces are left out.", "known_error": "It usually reads low, and it failed its check on changes. For about 35 chalcogenide glasses and films at room temperature, it gave a median of about 0.75 of the measured value, and 0.6 to 1.15 for eight in ten. Most bulk selenides read about 0.7, as did Ge₂Sb₂Te₅, the best-measured film, while one laboratory's films and two Te-rich glasses mostly read high. It followed the changes among bulk Ge–Ga–Se glasses, but among like tellurides it did worse than assuming none. Other temperatures are unchecked, and many such glasses soften or crystallise below 600 K.", "at_300_k_w_per_m_k": 0.158, "along_x_y_and_z_at_300_k_w_per_m_k": [0.168, 0.138, 0.168], "by_temperature_w_per_m_k": {"100 K": 0.139, "150 K": 0.149, "200 K": 0.154, "250 K": 0.157, "300 K": 0.158, "400 K": 0.16, "500 K": 0.161, "600 K": 0.161}}, "dielectric_response": {"method": "Perturbation theory in r²SCAN+rVV10 by our DFT code, on one shifted k-point, with the ions' part from the harmonic modes at Γ. One soft mode can dominate that part in a cell.", "known_error": "These weren't checked against measurements, and defect levels in a quenched cell's gap can inflate them. In 99 chalcogenide cells the electronic constant was a median 6% above that of a method in VASP, and the static one 9%. In this cell, the program warned that the k-points may be too few for this response.", "electronic_dielectric_constant": 7.39, "static_dielectric_constant": 13.0, "mean_born_charges_e": {"Ge": 1.81, "Sb": 2.07, "Se": -1.56, "Si": 2.42}}, "run_times": ["r²SCAN+rVV10 relaxation, perturbation theory with a field and Allen–Feldman sums in our DFT code (98 atoms): 985 s on 16 vCPUs (AMD EPYC)."]}